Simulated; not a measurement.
{"formula": "NaMnSi2O6", "space_group": "C2/c", "property": "electric field gradients and quadrupole couplings", "method": {"name": "r²SCAN+U (U = 1.7 eV on Mn)", "program": "dft", "known_error": "In our tests on 74 crystals, none a known magnet or with a U, 83 quadrupole couplings lay typically 10% from the measured ones, but small ones can be far off, and in four salts with nearly degenerate d orbitals Fe's Mössbauer splittings were mostly 1.6 to 3 times too large."}, "notes": ["The gradients are for atoms at rest. Vzz is the tensor's principal value of largest size. A coupling is the size of eQVzz/h, for the isotope's tabulated quadrupole moment Q (Stone, IAEA, INDC(NDS)-0833, 2021). A site's number counts its element's sites in the structure's order.", "The gradients are those of the magnetic state, whose order, uneven filling of the orbitals or slight distortion can give a site a gradient or an asymmetry that the structure's symmetry forbids. Where it makes a site's atoms differ, the largest is given. An NQR line leaves out the hyperfine field of that order, which would split it.", "The remaining notes are on the crystal's structure and ground state.", "In our tests on oxides, the gap in r²SCAN with a U missed measured ones by 0.5 eV on average, and was about as often too wide as too narrow.", "r²SCAN+U can choose the wrong magnetic order, or give one to a crystal that really has none."], "caution": "Some of these results are doubtful; see the notes after them.", "structure": {"cell": {"a": 9.523, "b": 8.618, "c": 5.369, "beta": 105.1}, "sites": [["Na", "4e", 0, 0.2022, 0.25], ["Mn", "4e", 0, 0.5937, 0.25], ["Si", "8f", 0.2055, 0.0885, 0.7522], ["O", "8f", 0.1183, 0.4234, 0.1636], ["O", "8f", 0.1387, 0.2596, 0.695], ["O", "8f", 0.1435, 0.0082, 0.98]], "relaxed_in": "r²SCAN+U (U = 1.7 eV on Mn)", "starting_structure": "a measured one from the Crystallography Open Database"}, "values": {"sites": {"Na": {"Vzz_1e21_V_per_m2": 1.2, "asymmetry": 0.63, "Vzz_axis": "at 55° to its shortest bond (to O)", "isotope": "23Na", "quadrupole_coupling_size_MHz": 3.02, "highest_NQR_line_MHz": 1.6}, "Mn": {"Vzz_1e21_V_per_m2": -4.48, "asymmetry": 0.06, "isotope": "55Mn", "quadrupole_coupling_size_MHz": 35.7, "highest_NQR_line_MHz": 10.7}, "Si": {"Vzz_1e21_V_per_m2": -3.06, "asymmetry": 0.28}, "O1": {"Vzz_1e21_V_per_m2": 6.37, "asymmetry": 0.91, "isotope": "17O", "quadrupole_coupling_size_MHz": 3.95, "highest_NQR_line_MHz": 1.06}, "O2": {"Vzz_1e21_V_per_m2": 8.23, "asymmetry": 0.09, "isotope": "17O", "quadrupole_coupling_size_MHz": 5.09, "highest_NQR_line_MHz": 1.53}, "O3": {"Vzz_1e21_V_per_m2": 8.92, "asymmetry": 0.08, "isotope": "17O", "quadrupole_coupling_size_MHz": 5.52, "highest_NQR_line_MHz": 1.65}}}, "ground_state": {"method": "r²SCAN+U", "program": "dft", "energy_above_hull_meV_per_atom": 0, "magnetic_order": "ferromagnetic"}, "notes_on_the_results": {"notes": ["Where the asymmetry is near 1, Vzz's sign and axis say little.", "The remaining notes are on the crystal's structure and ground state.", "The electrons with a U may settle in several states, and this is the lowest that a search found in this cell."]}, "run_times": {"this_property": ["r²SCAN+U single point with electric field gradients (20 atoms, 256 k-points, spin-polarised): 24 s on 16 vCPUs (AMD EPYC)."]}}